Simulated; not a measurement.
{"formula": "ZnGaSb2", "space_group": "I-42d", "property": "plasma frequency and Fermi velocity", "method": {"name": "r²SCAN+rVV10", "program": "The DFT code and BoltzTraP2 26.3.1", "known_error": "In our tests on 28 metals, its plasma frequencies missed the measured ones by 13% in the median and were mostly too high, most of all in the magnets Fe and FeSn, at 1.7 and 2.6 times the measured."}, "notes": ["BoltzTraP2 interpolated the bands from 288 irreducible k-points. The sums over the Fermi surface are at 300 K, without spin–orbit coupling. The plasma frequency is Drude's, unscreened. All electrons are taken to have one mean free path λ, which isn't calculated. Correlations that make electrons heavier are left out."], "values": {"plasma_frequency_eV": 4.51, "rms_fermi_velocity_1e5_m_per_s": 6.44, "resistivity_times_mean_free_path_1e-16_ohm_m2": 17.4, "lowest_plasma_frequency_eV": 4.46, "highest_plasma_frequency_eV": 4.63, "resistivity_times_mean_free_path_along_best_axis_1e-16_ohm_m2": 16.9, "resistivity_times_mean_free_path_along_worst_axis_1e-16_ohm_m2": 17.6}, "structure": {"cell": {"a": 6.076, "c": 12.024}, "sites": [["Zn", "4a", 0, 0, 0], ["Ga", "4b", 0, 0, 0.5], ["Sb", "8d", 0.2459, 0.25, 0.125]], "relaxed_in": "r²SCAN+rVV10", "starting_structure": "a calculated one from the Alexandria database"}, "ground_state": {"method": "r²SCAN+rVV10", "program": "dft", "energy_above_hull_meV_per_atom": 82, "magnetic_order": "none"}, "notes_on_the_results": {"notes": ["The plasma frequency is 4.46 eV in the ab plane and 4.63 along c, with a root mean square of 4.51. On their own k-mesh, these sums have 0.52 states per eV and atom at the Fermi level.", "The resistivity times λ is 17.6 × 10⁻¹⁶ Ω m² in the ab plane and 16.9 along c, with a harmonic mean of 17.4."]}, "run_times": {"this_property": ["r²SCAN+rVV10 single point with band energies (8 atoms, 200 k-points, bands at 46 k-points): 35 s on 4 vCPUs (Intel Xeon).", "r²SCAN+rVV10 single point with band energies, 4 runs (8 atoms, 200 k-points): from 9 s (bands at 100 k-points) to 39 s (bands at 320 k-points) on 16 vCPUs, summing to 81 s.", "BoltzTraP2, band interpolation and Boltzmann transport, 3 runs (8 atoms): from 8 s (6 bands, 100 irreducible k-points) to 11 s (6 bands, 288 irreducible k-points) on 4 vCPUs (Intel Xeon), summing to 29 s.", "Together these used 26 vCPU-minutes."]}}